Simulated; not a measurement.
{"material": "amorphous Zr₇₇Zn₁₃Nb₅Te₅ oxide", "nominal_atomic_percent": {"Nb": 1.73, "O": 65.46, "Te": 1.73, "Zn": 4.49, "Zr": 26.6}, "how_its_cells_were_made": "The learned potential PET-MAD-S 1.6 cooled 6 melts of about 100 atoms (starting temperature 3600 to 4300 K) at 80 to 94 K/ps, with its pressure corrected to DFT's, to 45% of their starting temperature, and then to 300 K in a few ps. VASP, in r²SCAN+rVV10 without spin, then relaxed each glass's atoms and volume at 0 K. Springs kept the hot anions from pairing. So fast a quench leaves more disorder than a real glass has, and the composition may really crystallise or unmix.", "cell": "Number 4 of 6. One cell's values scatter about the glass's.", "atoms_in_the_cell": {"Nb": 2, "O": 66, "Te": 1, "Zn": 5, "Zr": 27}, "structure": {"method": "A learned potential's quench, last relaxed in r²SCAN+rVV10 by our DFT code.", "cubic_cell_side_angstrom": 10.835, "positions_angstrom": {"Nb": [[2.12, 4.11, 10.5], [5.2, 9.91, 6.52]], "O": [[8.37, 0.5, 9.1], [8.51, 3.31, 9.32], [4.66, 5.17, 6.45], [0.01, 2.16, 2.69], [9.6, 2.63, 6.73], [4.41, 7.94, 9.81], [0.1, 9.21, 2.65], [2.0, 2.69, 4.31], [6.82, 8.95, 5.77], [9.52, 9.64, 6.4], [10.71, 4.34, 5.03], [5.26, 6.67, 3.84], [6.86, 1.17, 3.49], [7.23, 3.49, 6.3], [1.13, 4.11, 1.42], [0.76, 9.51, 8.6], [4.26, 2.55, 5.95], [2.26, 5.87, 4.57], [1.66, 0.6, 1.18], [0.03, 6.47, 2.56], [7.26, 0.79, 6.14], [5.0, 0.26, 5.01], [9.7, 0.44, 4.35], [1.65, 8.79, 0.12], [1.12, 1.46, 6.21], [0.23, 1.27, 8.82], [6.71, 8.79, 10.56], [6.51, 7.37, 7.79], [8.51, 5.74, 7.85], [3.82, 1.36, 3.01], [10.23, 10.4, 10.82], [5.64, 6.5, 1.17], [8.04, 6.02, 2.78], [10.02, 6.71, 6.01], [5.83, 2.51, 8.42], [6.18, 0.4, 0.45], [9.06, 8.21, 0.63], [10.8, 4.83, 7.59], [1.25, 8.24, 5.6], [2.28, 4.21, 6.63], [0.34, 3.64, 9.81], [5.54, 3.94, 4.04], [2.63, 5.91, 0.56], [7.56, 6.23, 5.53], [3.27, 4.29, 2.8], [2.07, 7.13, 7.81], [6.05, 9.41, 3.15], [5.57, 4.99, 9.35], [8.32, 10.17, 2.23], [1.84, 10.51, 4.0], [8.95, 1.7, 1.01], [4.12, 9.74, 1.39], [5.71, 10.32, 8.24], [4.33, 8.28, 6.28], [3.19, 2.86, 0.48], [2.63, 2.78, 8.82], [3.29, 10.75, 9.54], [3.25, 10.52, 6.74], [2.88, 7.76, 2.58], [7.11, 3.65, 1.42], [0.32, 6.48, 9.95], [9.0, 8.57, 4.27], [8.61, 3.15, 3.8], [8.05, 5.81, 10.46], [9.05, 8.34, 8.7], [3.04, 5.18, 9.15]], "Te": [[9.09, 3.37, 1.99]], "Zn": [[9.89, 10.55, 8.02], [2.15, 8.99, 7.15], [10.1, 0.32, 2.17], [9.69, 1.88, 10.05], [6.89, 3.92, 10.29]], "Zr": [[4.29, 3.83, 8.03], [6.18, 2.32, 5.06], [9.29, 7.58, 2.51], [3.49, 4.23, 4.84], [2.02, 9.58, 2.07], [2.96, 0.95, 5.17], [4.99, 9.96, 10.1], [0.02, 9.49, 4.78], [5.68, 6.77, 5.93], [1.9, 5.84, 2.5], [10.48, 8.37, 10.06], [6.32, 5.19, 2.6], [4.89, 7.95, 2.32], [2.15, 2.46, 2.24], [8.97, 4.75, 6.12], [1.11, 6.11, 6.25], [2.59, 7.12, 9.74], [8.48, 7.79, 6.8], [0.91, 2.98, 7.68], [1.44, 0.11, 9.98], [5.43, 0.36, 2.34], [10.65, 2.34, 4.8], [8.11, 10.19, 0.25], [7.66, 2.0, 7.81], [9.65, 5.16, 9.36], [7.8, 10.31, 4.42], [6.44, 6.83, 9.73]]}}, "density": {"method": "The volume that VASP's r²SCAN+rVV10 gave after the learned potential's quench.", "known_error": "It was 4% from the measured density (root mean square) in 45 oxide glasses and dense films.", "g_per_cm3": 5.43}, "thermal_conductivity": {"method": "Calculated by the harmonic theory of Allen and Feldman, in r²SCAN+rVV10 without spin, by our plane-wave PAW DFT code. That relaxed the cell's atoms again at its volume, to 0.003 eV/Å, and found its force constants by perturbation theory, at 500 eV and Γ. They were interpolated to 4×4×4 wavevectors, with the long-ranged forces of the Born charges. A mode's diffusivity sums its couplings to the others by the heat flux, and we gave that sum's delta function a Gaussian's standard deviation of 1.1 meV, which is four spacings of the lower half of the modes. The modes have Bose–Einstein statistics, and the structure is frozen at every temperature. Anharmonicity, the long free paths of sound waves, any electrons' heat and a film's interfaces are left out.", "known_error": "It usually reads low, and it failed its check on films. For about 55 bulk oxide glasses at room temperature, it gave a median 0.8 of the measured value, and 0.65 to 1.1 for eight in ten. About a quarter of those were measured as diffusivities, which we multiplied by our own heat capacities. For 19 oxide and nitride films the median was 0.8 too, but that range was 0.5 to 1.6, and it predicted the changes between one laboratory's films no better than assuming none. In–Zn and In–Ga–Zn oxides read 0.45 to 0.75, and no oxide of Hf or Zr could be checked. Other temperatures are nearly unchecked, and the cold values can be much lower still, as Si₃N₄'s was at 100 K.", "at_300_k_w_per_m_k": 0.945, "along_x_y_and_z_at_300_k_w_per_m_k": [0.99, 0.907, 0.938], "by_temperature_w_per_m_k": {"100 K": 0.46, "150 K": 0.65, "200 K": 0.785, "250 K": 0.88, "300 K": 0.945, "400 K": 1.03, "500 K": 1.07, "600 K": 1.1}}, "dielectric_response": {"method": "Perturbation theory in r²SCAN+rVV10 by our DFT code, on a shifted 2×2×2 mesh, with the ions' part from the harmonic modes at Γ. One soft mode can dominate that part in a cell.", "known_error": "These weren't themselves checked against measurements. In 356 oxide cells both constants were a median 2% above those of a method in VASP, whose static constant erred by about 25% against measured oxides. That one was 1.6 to 1.8 times too high for five of nine films with much La or Zr, and only 0.4 to 0.6 of the four highest measured constants, those of Nb₂O₅, SrTa₂O₆, LaLuO₃ and a bismuth borate.", "electronic_dielectric_constant": 4.62, "static_dielectric_constant": 23.5, "mean_born_charges_e": {"Nb": 5.3, "O": -2.52, "Te": 3.99, "Zn": 2.26, "Zr": 5.19}}, "run_times": ["r²SCAN+rVV10 relaxation, perturbation theory with a field and Allen–Feldman sums in our DFT code (101 atoms): 571 s on 16 vCPUs (AMD EPYC)."]}